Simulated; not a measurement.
{"formula": "TeSO4", "space_group": "Ima2", "property": "Seebeck coefficient against doping and temperature", "of": {"carriers": "electrons"}, "method": {"name": "Boltzmann equation at a constant relaxation time, on HSE06's bands with spin–orbit coupling, as our own script fitted them to its levels and r²SCAN's", "program": "The DFT code and BoltzTraP2 26.3.1", "known_error": "In our only tests with gaps over 1 eV in r²SCAN, on three oxides and TiCoSb, whose gaps reach 2.2 eV, it fell short of all 14 measured coefficients, typically by a third."}, "notes": ["BoltzTraP2 interpolated the bands from 467 k-points that symmetry leaves distinct, and misses further points near the edges by about 1 meV.", "Each mass is that of one parabolic band with as many electrons and the same conductivity or Seebeck coefficient.", "While one sign of carrier conducts, the coefficient depends on how the relaxation time changes with energy, and not on its length. The second set of values has scattering in proportion to the density of states, which in doped crystals missed measurements by more, nearly always falling short, and sometimes had the wrong sign.", "The highest power factor is sought among the dopings of 10¹⁷ to 10²¹ per cm³ that give the coefficient the carriers' own sign, and leave the Fermi level within 0.5 eV of the gap.", "Doping only moves the Fermi level in the static crystal's bands, which is crude at 10²¹ per cm³. Phonon drag and polarons are left out, and whether the crystal can be so doped or so heated isn't calculated.", "The remaining notes are on the crystal's structure and ground state.", "The gap in r²SCAN is typically 20 to 30% too narrow, by our tests.", "With spin–orbit coupling a gap in r²SCAN is usually too narrow, so it needn't be nearer the real one than the gap without."], "caution": "Some of these results are doubtful; see the notes after them.", "values": {"net_doping_per_cm3": [1e+18, 1e+19, 1e+20, 1e+21], "seebeck_coefficient_microvolt_per_K": {"300 K": [-620, -422, -226, -61], "600 K": [-691, -493, -296, -113], "900 K": [-733, -534, -337, -146]}, "seebeck_coefficient_with_scattering_by_density_of_states_microvolt_per_K": {"300 K": [-582, -385, -197, -48], "600 K": [-662, -464, -268, -83], "900 K": [-700, -501, -304, -110]}, "seebeck_coefficient_by_axis_microvolt_per_K": {"a": {"300 K": [-626, -428, -232, -64], "600 K": [-695, -497, -299, -112], "900 K": [-732, -533, -335, -141]}, "b": {"300 K": [-613, -416, -226, -54], "600 K": [-694, -496, -300, -123], "900 K": [-743, -544, -347, -161]}, "c": {"300 K": [-584, -385, -189, -18], "600 K": [-657, -458, -263, -120], "900 K": [-740, -542, -348, -197]}}, "conductivity_over_relaxation_time_1e18_per_ohm_m_s": {"300 K": [0.026, 0.26, 2.6, 21], "600 K": [0.023, 0.23, 2.3, 20], "900 K": [0.021, 0.21, 2.0, 18]}, "conductivity_over_relaxation_time_by_axis_1e18_per_ohm_m_s": {"a": {"300 K": [0.066, 0.66, 6.6, 58], "600 K": [0.061, 0.61, 6.0, 55], "900 K": [0.054, 0.54, 5.4, 49]}, "b": {"300 K": [0.0025, 0.024, 0.23, 1.9], "600 K": [0.0021, 0.021, 0.21, 1.9], "900 K": [0.002, 0.02, 0.19, 1.8]}, "c": {"300 K": [0.011, 0.11, 0.99, 4.1], "600 K": [0.007, 0.07, 0.66, 4.3], "900 K": [0.0058, 0.058, 0.56, 4.9]}}, "fermi_level_above_the_conduction_band_bottom_eV": {"300 K": [-0.12, -0.06, 0.0, 0.13], "600 K": [-0.3, -0.18, -0.06, 0.11], "900 K": [-0.5, -0.32, -0.14, 0.08]}, "conductivity_mass_in_electron_masses": {"300 K": [1.1, 1.1, 1.1, 1.3], "600 K": [1.2, 1.2, 1.2, 1.4], "900 K": [1.4, 1.4, 1.4, 1.5]}, "seebeck_mass_in_electron_masses": {"300 K": [2.7, 2.7, 2.6, 2.1], "600 K": [2.3, 2.3, 2.3, 2.1], "900 K": [2.1, 2.1, 2.1, 2.0]}, "highest_power_factor_over_relaxation_time_1e10_W_per_m_K2_s": {"300 K": 15, "600 K": 29, "900 K": 41}, "doping_at_that_power_factor_per_cm3": {"300 K": 2e+20, "600 K": 5e+20, "900 K": 7e+20}, "seebeck_coefficient_at_that_power_factor_microvolt_per_K": {"300 K": -167, "600 K": -166, "900 K": -173}, "gap_of_these_bands_eV": 4.14}, "structure": {"cell": {"a": 6.582, "b": 12.259, "c": 4.478}, "sites": [["Te", "4b", 0.25, 0.1373, 0], ["S", "4b", 0.25, 0.6253, 0.2722], ["O", "4b", 0.25, 0.2012, 0.6138], ["O", "4b", 0.25, 0.5056, 0.1798], ["O", "8c", 0.072, 0.636, 0.5011]], "relaxed_in": "r²SCAN", "starting_structure": "a guess, made by putting other elements into another crystal's structure, and relaxing or resizing it with learned potentials"}, "ground_state": {"method": "r²SCAN", "program": "dft", "energy_above_hull_meV_per_atom": 92, "magnetic_order": "none"}, "notes_on_the_results": {"notes": ["The bands are r²SCAN's, corrected by a fit to HSE06's own levels at 41 k-points. Near the edges the fit misses a point that is left out of it by about 2 meV, on average.", "The bands have a gap of 4.14 eV, against a gap of 3.32 eV in r²SCAN with spin–orbit coupling.", "Within 0.3 eV of their bottom, the conduction bands have minima at a point near k = (0.5, 0.5, 0.31) (4 valleys, in one spin–orbit branch). Here k is in the reciprocal axes of the conventional cell. Valleys with a barrier of under 15 meV between them count as one. Where the coupling parts the spins, a valley that is named for a point may lie beside it.", "The values without an axis are for grains of all orientations side by side. It can conduct under 5% as well along b as it does at best, so the coefficient there is of little use."]}, "run_times": {"this_property": ["r²SCAN+SOC single point with band energies, 9 runs (12 atoms, 48 k-points): from 8 s (bands at 6 k-points) to 38 s (bands at 85 k-points) on 16 vCPUs (AMD EPYC), summing to 3.0 min.", "Gaussian-process model of a hybrid's correction to the bands, 3 runs: 2 to 3 s each on 4 vCPUs (AMD EPYC), summing to 8 s.", "HSE06+SOC single point with band energies, 2 runs (12 atoms, 32 k-points, light settings): 90 s (bands at 12 k-points) and 2.2 min (bands at 18 k-points) on 16 vCPUs (AMD EPYC).", "BoltzTraP2, band interpolation and Boltzmann transport (12 atoms, 16 bands, 467 irreducible k-points): 25 s on 4 vCPUs (AMD EPYC).", "BoltzTraP2, band interpolation and search for valleys (12 atoms, 16 bands, 467 irreducible k-points): 18 s on 4 vCPUs (AMD EPYC).", "Together these used 1.8 vCPU-hours."]}}